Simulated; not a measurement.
{"formula": "Tl2HfI4Br2", "space_group": "C2/m", "property": "electric field gradients and quadrupole couplings", "method": {"name": "r²SCAN+rVV10", "program": "dft", "known_error": "In our tests on 74 crystals, 83 quadrupole couplings of various elements lay typically 10% from the measured ones, and within 25% four times in five, though small ones can be far off."}, "notes": ["The gradients are for atoms at rest. Vzz is the tensor's principal value of largest size. A coupling is the size of eQVzz/h, for the isotope's tabulated quadrupole moment Q (Stone, IAEA, INDC(NDS)-0833, 2021).", "Spin–orbit coupling is left out, which can move the gradients at and beside Tl, Hf and I. In our tests it moved some heavy elements' by next to nothing, and Bi's in Bi₂Se₃ by over half.", "We haven't compared a gradient at Tl with measurement, so the known error doesn't cover it.", "The remaining notes are on the crystal's structure and ground state.", "The gap of a halide in r²SCAN+rVV10 is typically 25 to 35% too narrow, by our tests.", "With spin–orbit coupling a gap in r²SCAN+rVV10 is usually too narrow, so it needn't be nearer the real one than the gap without."], "structure": {"cell": {"a": 13.029, "b": 7.99, "c": 8.038, "beta": 128.49}, "sites": [["Tl", "4i", 0.2472, 0, 0.7599], ["Hf", "2a", 0, 0, 0], ["I", "8j", 0.0404, 0.2504, 0.2874], ["Br", "4i", 0.2471, 0, 0.1814]], "relaxed_in": "r²SCAN+rVV10", "starting_structure": "a calculated one from the Alexandria database"}, "values": {"sites": {"Tl": {"Vzz_1e21_V_per_m2": -4.43, "asymmetry": 0.27}, "Hf": {"Vzz_1e21_V_per_m2": -13.9, "asymmetry": 0.12, "isotope": "177Hf", "quadrupole_coupling_size_MHz": 1129, "highest_NQR_line_MHz": 242}, "I": {"Vzz_1e21_V_per_m2": 16.0, "asymmetry": 0.68, "isotope": "127I", "quadrupole_coupling_size_MHz": 266, "highest_NQR_line_MHz": 74.2}, "Br": {"Vzz_1e21_V_per_m2": 10.3, "asymmetry": 0.1, "Vzz_axis": "towards a neighbouring Hf", "isotope": "79Br", "quadrupole_coupling_size_MHz": 77.1, "highest_NQR_line_MHz": 38.6}}}, "ground_state": {"method": "r²SCAN+rVV10", "program": "dft", "energy_above_hull_meV_per_atom": 13, "magnetic_order": "none"}, "notes_on_the_results": {"notes": ["By Löwdin's projections, Br's p orbital along the axis of Vzz holds 1.72 electrons, and the two across it 1.82 each on average. These counts move charge from anions to cations, so they compare only between sites with like neighbours, and to about 0.03 electron. In our tests an imbalance of under 0.2 electron followed the gradient poorly."]}, "run_times": {"this_property": ["r²SCAN+rVV10 single point with electric field gradients (9 atoms, 5×5×5 k-mesh): 80 s on 4 vCPUs (Intel Xeon).", "r²SCAN+rVV10 single point (9 atoms, 5×5×5 k-mesh): 69 s on 4 vCPUs (Intel Xeon).", "Together these used 9.9 vCPU-minutes."]}}